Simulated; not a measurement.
{"formula": "Zn2SiF8", "space_group": "C2/m", "property": "spin–orbit splittings at the band edges", "method": {"name": "r²SCAN with spin–orbit coupling", "program": "dft", "known_error": "In our tests on 11 semiconductors with no atom heavier than tellurium, r²SCAN's split-off energies were typically 5% under the measured ones (in Carrier and Wei, arXiv:cond-mat/0403409), while its gaps are usually too narrow, and its spin splittings have had only one test against measurement (Sakano et al., arXiv:1205.3005)."}, "notes": ["The bands, and so the gap, were made self-consistent with spin–orbit coupling, with no atom moved.", "The crystal has an inversion, which with time reversal keeps every level twofold, so no band's spins are split.", "Coordinates of k are in the reciprocal axes of the conventional cell.", "The remaining notes are on the crystal's structure and ground state.", "The gap of a halide in r²SCAN is typically 25 to 35% too narrow, by our tests."], "values": {"r²SCAN_gap_without_the_coupling_eV": 5.48, "r²SCAN_gap_with_the_coupling_eV": 5.48, "valence_top_at": "near k = (0.52, 0.16, 0.43)", "conduction_bottom_at": "Γ", "valence_spin_splitting_meV": 0, "valence_spin_splitting_coefficient_α_eV_Å": 0, "conduction_spin_splitting_meV": 0, "conduction_spin_splitting_coefficient_α_eV_Å": 0}, "structure": {"cell": {"a": 8.72, "b": 6.461, "c": 4.208, "beta": 90.17}, "sites": [["Zn", "4i", 0.3746, 0, 0.7529], ["Si", "2a", 0, 0, 0], ["F", "4i", 0.15, 0, 0.7436], ["F", "4i", 0.3957, 0, 0.2603], ["F", "8j", 0.0919, 0.1847, 0.2121]], "relaxed_in": "r²SCAN", "starting_structure": "a calculated one from the Alexandria database"}, "ground_state": {"method": "r²SCAN", "program": "dft", "energy_above_hull_meV_per_atom": 65, "magnetic_order": "none"}, "notes_on_the_results": {"notes": ["Without the coupling, neither edge is a threefold level that lies clear of the other bands, so no split-off energy is given."]}, "run_times": {"this_property": ["r²SCAN+SOC single point with band energies (11 atoms, 90 k-points, with a search for the band edges over many further k-points): 7 s on 16 vCPUs (AMD EPYC)."]}}